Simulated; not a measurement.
{"formula": "DyCoSn2", "space_group": "P-1", "property": "Mössbauer parameters", "of": {"nucleus": "119Sn"}, "method": {"name": "r²SCAN", "program": "our DFT code", "known_error": "In our tests its isomer shifts missed 27 measured ones by 0.12 mm/s on average, and its splittings were typically a quarter off, and too large for tin(II)."}, "notes": ["The parameters are for atoms at rest. Velocities are for the γ ray of 23.87 keV. The splitting has the sign of eQVzz, for the excited level's tabulated quadrupole moment Q of −132 mb (Stone, IAEA, INDC(NDS)-0833, 2021). A site's number counts its element's sites in the structure's order.", "The hyperfine field rests on the calculated magnetic order, leaves out its orbital and dipolar parts, and isn't given as a value. At Sb in Pd₂MnSb it was 15% too large (Phys. Rev. C 13, OSTI 7362589).", "The isomer shift is against CaSnO₃ or SnO₂, from the density at the nucleus by a straight line that is fitted to the measured shifts of 27 sites. How well it ranks similar crystals hasn't been tested. Any hyperfine field from the 4f moments of Dy is left out.", "Spin–orbit coupling is left out, which can move the gradients at and beside Sn. In our tests it moved some heavy elements' by next to nothing, and Bi's in Bi₂Se₃ by over half.", "The gradients are those of the magnetic state, whose order, uneven filling of the orbitals or slight distortion can give a site a gradient or an asymmetry that the structure's symmetry forbids.", "The remaining notes are on the crystal's structure and ground state.", "Dy is calculated as trivalent, with its 4f electrons held in the core, so their moment and levels are left out. Its PAW file is pslibrary's, regenerated with an added f projector that was set by agreement with VASP.", "r²SCAN puts the magnetic metals Cr, Fe and Co too low in energy beside many of their compounds, so one that has been made can seem unstable, most of all where that element is among its competing phases.", "The ground state's values with spin–orbit coupling are our DFT code's without it, plus the changes that VASP finds in r²SCAN, since our DFT code can't add it with our PAW files that hold 4f electrons in the core."], "caution": "The crystal's structure or ground state is in some doubt; see the notes after the results.", "structure": {"cell": {"a": 4.321, "b": 4.355, "c": 9.369, "alpha": 96.03, "beta": 90.09, "gamma": 90.33}, "sites": [["Dy", "2i", 0.2487, 0.2025, 0.242], ["Co", "2i", 0.2503, 0.2924, 0.655], ["Sn", "2i", 0.2502, 0.7537, 0.5001], ["Sn", "2i", 0.2505, 0.3233, 0.9194]], "relaxed_in": "r²SCAN", "starting_structure": "a calculated one from the Materials Project"}, "values": {"sites": {"Sn1": {"isomer_shift_mm_per_s": 1.65, "quadrupole_splitting_mm_per_s": 1.15, "Vzz_1e21_V_per_m2": -13.8, "asymmetry": 0.07, "Vzz_axis": "at 56° to its shortest bond (to Co)", "contact_hyperfine_field_T": null}, "Sn2": {"isomer_shift_mm_per_s": 2.01, "quadrupole_splitting_mm_per_s": 2.11, "Vzz_1e21_V_per_m2": -25.4, "asymmetry": 0.03, "Vzz_axis": "towards a neighbouring Co", "contact_hyperfine_field_T": null}}, "mean_isomer_shift_mm_per_s": 1.83}, "ground_state": {"method": "r²SCAN", "program": "our DFT code", "energy_above_hull_meV_per_atom": 92, "magnetic_order_without_4f_moments": "antiferromagnetic"}, "notes_on_the_results": {"notes": ["At Sn1 the calculation gives a contact hyperfine field of size 0.6 T.", "At Sn2 the calculation gives a contact hyperfine field of size 4.7 T.", "By Löwdin's projections, Sn1's valence shell holds 1.34 s and 2.98 p electrons, of which the p orbital along the axis of Vzz holds 1.14 electrons, and the two across it 0.92 each on average; Sn2's valence shell holds 1.43 s and 2.87 p electrons, of which the p orbital along the axis of Vzz holds 1.12 electrons, and the two across it 0.88 each on average. These counts move charge from anions to cations, so they compare only between sites with like neighbours, and to about 0.03 electron. In our tests such counts followed large changes of a gradient, but not always those of about 10%. In a few test crystals an s electron was worth about +3.6 mm/s of shift, and a p electron −0.4.", "The remaining notes are on the crystal's structure and ground state.", "The crystal's structure is within 0.1 Å of space group P2_1/m.", "The crystal's relaxation began in space group Cmcm with 8 atoms in the primitive cell, and didn't keep that symmetry.", "Another structure of this formula, one from Alexandria in space group Cmcm, lies 19 meV per atom below the crystal.", "Only some starts reach its moments, and DFT often gives such a metal moments that the real one lacks, so this one's may not be real."]}, "run_times": {"this_property": ["Our DFT code, r²SCAN single point with electric field gradients, 2 runs (16 atoms, spin-polarised): 3.2 min (280 k-points) and 3.9 min (630 k-points) on 16 vCPUs (AMD EPYC).", "Our DFT code, r²SCAN single point (16 atoms, 280 k-points, spin-polarised): 3.1 min on 16 vCPUs (AMD EPYC).", "Together these used 2.7 vCPU-hours."]}}